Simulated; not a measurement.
{"formula": "TiCo2Al3", "space_group": "P4/mmm", "property": "Bader charges", "method": {"name": "r²SCAN, with Bader's analysis of the density", "program": "our DFT code", "known_error": "In our tests on over 100 crystals, our DFT code's and VASP's mean charges of an element differed by 0.01 e in the median, and by about 0.3 e at most, in perchlorates, where our DFT code's match a calculation with all the electrons."}, "notes": ["Sites are numbered by element in the order of the structure's list, and are given only where an element's atoms differ by 0.05 e or more.", "A Bader charge is not an oxidation state: in a salt it's usually smaller, and in an alloy it also counts how the atoms share the space.", "Our own script averages the atoms' charges, and gives any maximum of the density on a bond between two like atoms of a non-metal or metalloid to those atoms.", "Electrons between the atoms, as in an electride, count as an atom's unless the density has a maximum there.", "The remaining notes are on the crystal's structure and ground state.", "r²SCAN puts the magnetic metals Cr, Fe and Co too low in energy beside many of their compounds, so one that has been made can seem unstable, most of all where that element is among its competing phases.", "r²SCAN can give a metal moments that are too large, or that the real one lacks, and can choose the wrong order."], "caution": "The crystal's structure or ground state is in some doubt; see the notes after the results.", "values": {"mean_charges_e": {"Ti": 0.73, "Co": -2.23, "Al": 1.24}, "charges_of_unlike_sites_e": {"Al1": 2.02, "Al2": 0.85}, "mean_basin_volumes_Å3": {"Ti": 13.0, "Co": 19.0, "Al": 8.8}}, "structure": {"cell": {"a": 2.837, "c": 9.638}, "sites": [["Ti", "1a", 0, 0, 0], ["Co", "2g", 0, 0, 0.352], ["Al", "1d", 0.5, 0.5, 0.5], ["Al", "2h", 0.5, 0.5, 0.2065]], "relaxed_in": "r²SCAN", "starting_structure": "a calculated one from the Alexandria database"}, "ground_state": {"method": "r²SCAN", "program": "our DFT code", "energy_above_hull_meV_per_atom": 40, "magnetic_order": "antiferromagnetic"}, "notes_on_the_results": {"notes": ["The remaining notes are on the crystal's structure and ground state.", "In its magnetic order, a distortion strains the crystal by up to 0.8%, which is averaged out in the structure that is given."]}, "run_times": {"this_property": ["Our DFT code, r²SCAN single point with Bader charges (12 atoms, 800 k-points, spin-polarised): 76 s on 16 vCPUs (AMD EPYC)."]}}